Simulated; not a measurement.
{"formula": "Au13Al5", "space_group": "C2/m", "property": "orbital make-up of the electronic states", "method": {"name": "r²SCAN, with Löwdin's projections of the states", "program": "our DFT code", "known_error": "In our tests on 61 crystals, our DFT code and VASP agreed within 0.05 eV on a centre and 1 point on a share nine times in ten, but another choice of orbitals often changes a share by 10 to 60% of itself, and typically moves a centre by 0.1 eV, or by 0.3 for an early metal's d and 0.7 for a metal's p."}, "notes": ["Our DFT code projects the states on free atoms' orbitals, made orthogonal by Löwdin's method, and our own script averages over energy, so counts and shares are approximate.", "A shell's centre is the mean energy of the middle 80% of its filled states, over all its element's atoms, and its marks are the means around their 10% and 90% points. Its count includes its share of the bonds, so a formally empty shell has one too.", "Energies are from the Fermi level, and states are counted down to −12 eV, or −17 for Al 3p. A shell may have gaps between its marks, so its centre is a mean and needn't be a level. Weight in a distant band can pull a mark far out, and the centre too.", "Densities of states are of both spins, and are converged to about 5%, except beside narrow peaks and in dips. Those at the Fermi level are averaged over about 0.1 eV, so beside a steep edge they take in its tail.", "These states are calculated without spin–orbit coupling, which would split Au 5d."], "caution": "Some of these results are doubtful; see the notes after them.", "structure": {"cell": {"a": 26.324, "b": 4.238, "c": 5.654, "beta": 105.61}, "sites": [["Au", "2a", 0, 0, 0], ["Au", "4i", 0.1051, 0, 0.6408], ["Au", "4i", 0.2122, 0, 0.3234], ["Au", "4i", 0.2209, 0, 0.8257], ["Au", "4i", 0.3411, 0, 0.0172], ["Au", "4i", 0.4218, 0, 0.7094], ["Au", "4i", 0.4622, 0, 0.2493], ["Al", "2c", 0, 0, 0.5], ["Al", "4i", 0.1088, 0, 0.1103], ["Al", "4i", 0.3232, 0, 0.4657]], "relaxed_in": "r²SCAN", "starting_structure": "a calculated one from the Open Quantum Materials Database"}, "values": {"filled_shells": {"Au 5d": {"electrons_per_atom": 9.7, "centre_eV": -5.19, "lower_mark_eV": -7.0, "upper_mark_eV": -3.3}, "Al 3p": {"electrons_per_atom": 2.5, "centre_eV": -4.65, "lower_mark_eV": -8.3, "upper_mark_eV": -0.8}}, "states_at_the_fermi_level_per_eV_per_atom": 0.26, "mean_states_per_eV_per_atom_in_ranges_from_the_fermi_level": {"−1.5 to 0 eV": 0.28, "−0.3 to 0 eV": 0.25, "0 to 0.3 eV": 0.26, "0 to 1.5 eV": 0.29}, "shares_at_the_fermi_level_percent": {"Al 3p": 35, "Au 5d": 22, "the rest": 43}, "states_at_the_fermi_level_per_eV_per_atom_of_its_element": {"Au 5d": 0.08, "Al 3p": 0.33}}, "ground_state": {"method": "r²SCAN", "program": "our DFT code", "energy_above_hull_meV_per_atom": 52, "magnetic_order": "none"}, "notes_on_the_results": {"notes": ["Within 1.5 eV of the Fermi level the density of states, per eV and atom and averaged over about 0.1 eV, is highest (0.35) at the upper end of that range. Within 1.5 eV of the Fermi level it is lowest (0.24) at −0.30 eV.", "The rest of the states lies in shells that aren't named, such as most elements' outer s, or in no orbital, as between the atoms. At the Fermi level it is so large that the named shells are a poor description. Most metals' empty p shells aren't projected on, so their neighbours' counts and shares take in part of that weight."]}, "run_times": {"this_property": ["Our DFT code, r²SCAN single point with density of states (18 atoms, 567 k-points, 3,072-point k-mesh for the density of states): 6.6 min on 16 vCPUs (Intel Xeon)."]}}